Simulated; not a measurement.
{"material": "amorphous Ge₂₂Te₆₂Se₁₆", "family": "selector and phase-change alloys", "design": {"base": "Te", "second": "Se", "second_percent": 16, "third": "Ge", "third_percent": 22, "fourth": null, "fourth_percent": 0}, "nominal_atomic_percent": {"Ge": 22.0, "Se": 16.0, "Te": 62.0}, "method": "One cell of this glass, which learned potentials quenched from the melt and DFT then relaxed. One cell's values scatter about the glass's. The melts were cooled under a load, which was chosen to bring six trial glasses near their measured densities. So fast a quench leaves more disorder than a real glass has, and the composition may really crystallise or unmix. VASP then calculated the cells in r²SCAN+rVV10 at one k-point, without spin. A cell counts as relaxed if no force is over 0.15 eV/Å. A learned potential proposes how the ions follow a strain or a field, and directions in which it slides are pinned. That can leave one cell's modulus a fifth too high. The moduli are Voigt's averages, an upper bound. Neighbours are counted within 0.4 Å of the sum of their covalent radii but not across four-membered rings, and their means are over the atoms. The mean bond length averages each kind of bond's median. The formation energy is from the elements' crystals and molecules, whose runs had their own cutoff and k-meshes, with no correction. The electrons' responses are plain r²SCAN's. The spectrum is of independent electrons on a finer mesh, with the empty bands raised by HSE06's shift. Tauc's line is fitted where α is 100,000 to 400,000 per cm. The index is at 1550 nm, from that spectrum alone. The index leaves out the defects' absorption, below the Tauc gap or under 0.25 eV in r²SCAN. A nearly gapless cell's index can be a fifth from the others'.", "check_against_measurements": {"summary": "Against measurements on chalcogenide films and glasses, this method's mean error, and its root-mean-square error in a change, were: density 3% low and 4% (32 cases, and 1 with no value); Young's modulus 14% low and 20% (32 cases); index 7% high and 11% (18 cases); dielectric constant κ 4% high and 24% (8 cases, and 2 with no value); Tauc gap 22% low and 29% (27 cases). Over amorphous materials of all sorts, they were 1% high and 2% for 50 bond lengths, and 1% high and 13% for 53 coordination numbers. Between like materials the Tauc gap did no better than predicting no change. There were too few cases to judge dielectric constant κ. No formation energy or thermal conductivity was compared.", "properties": {"density": {"bar": "met", "least_change_taken_as_resolved": "10%"}, "Young's modulus": {"bar": "missed, with an error in a change of 20%, against a bar of 13% and 44% for predicting no change", "least_change_taken_as_resolved": "22%"}, "refractive index": {"bar": "missed, with an error in a change of 11%, against a bar of 3.5% and 22% for predicting no change", "least_change_taken_as_resolved": "13%"}, "mean bond length": {"bar": "missed, with an error in a change of 2.7% among films, against a bar of 2% and 22% for predicting no change", "least_change_taken_as_resolved": "4%"}, "mean coordination number": {"bar": "missed, with an error in a change of 13% (15% among films), against a bar of 10% and 69% for predicting no change", "least_change_taken_as_resolved": "17%"}}, "failed": {"Tauc gap, between like materials": "an error in a change of 29%, against a bar of 9% and 24% for predicting no change"}}, "atoms_in_the_cell": {"Ge": 22, "Se": 16, "Te": 62}, "density_g_per_cm3": 5.345, "youngs_modulus_gpa": 21.128, "mean_coordination": 2.52, "mean_bond_length_angstrom": 2.639, "formation_energy_ev_per_atom": 0.017, "bulk_modulus_gpa": 17.651, "shear_modulus_gpa": 8.123, "failures": [], "structure_from_the_learned_potential": {"cubic_cell_side_angstrom": 14.908, "positions_angstrom": {"Ge": [[8.185, 9.609, 13.759], [2.714, 9.655, 9.358], [2.709, 12.997, 12.933], [6.181, 7.147, 9.705], [2.975, 8.322, 11.923], [10.601, 7.346, 4.257], [4.931, 8.161, 6.226], [4.223, 4.407, 5.382], [10.866, 5.971, 7.209], [7.709, 2.767, 13.883], [7.365, 10.293, 4.239], [11.994, 11.979, 10.059], [0.252, 3.732, 5.12], [9.183, 0.803, 1.801], [11.663, 2.376, 13.997], [14.41, 11.955, 6.925], [10.568, 7.758, 0.603], [11.172, 13.057, 6.615], [14.339, 3.307, 8.639], [6.879, 2.544, 4.037], [4.614, 2.67, 1.076], [0.136, 10.623, 11.661]], "Se": [[9.209, 5.83, 5.453], [5.966, 4.729, 3.828], [2.643, 3.866, 1.925], [6.633, 7.035, 7.397], [12.777, 12.438, 5.001], [9.019, 2.844, 3.03], [8.215, 7.954, 0.535], [7.684, 0.597, 14.826], [6.195, 8.235, 4.206], [14.445, 4.645, 10.643], [11.075, 6.144, 2.23], [6.36, 4.25, 0.395], [7.178, 2.098, 6.375], [9.795, 3.886, 14.075], [0.709, 4.732, 7.227], [0.861, 14.44, 12.554]], "Te": [[4.956, 4.97, 12.828], [1.045, 9.928, 5.67], [13.219, 2.016, 5.219], [5.694, 9.427, 12.884], [0.964, 14.107, 5.478], [8.239, 5.658, 10.494], [13.943, 9.944, 3.663], [5.317, 0.816, 2.83], [3.395, 14.382, 6.808], [2.481, 6.805, 14.343], [9.975, 0.24, 5.612], [2.907, 6.644, 5.48], [6.448, 13.719, 11.491], [13.463, 4.177, 14.508], [9.416, 12.201, 10.399], [2.702, 2.389, 10.151], [7.32, 11.852, 6.366], [6.746, 2.924, 11.376], [6.368, 9.69, 10.239], [1.804, 10.678, 13.674], [13.24, 3.043, 2.299], [3.879, 6.024, 10.346], [11.782, 3.201, 7.822], [12.522, 14.149, 8.591], [12.641, 7.356, 5.898], [9.911, 9.848, 3.713], [3.994, 10.43, 7.128], [0.252, 0.413, 14.873], [11.637, 0.493, 0.932], [4.037, 1.586, 13.686], [2.579, 2.597, 4.174], [0.259, 7.971, 11.217], [3.897, 12.888, 10.627], [0.633, 0.985, 8.996], [8.657, 1.489, 9.674], [8.64, 11.967, 14.861], [3.378, 10.232, 2.165], [10.871, 3.566, 10.6], [9.819, 10.923, 7.442], [6.223, 11.517, 2.209], [4.486, 7.885, 0.982], [0.661, 8.229, 8.364], [5.09, 3.201, 7.522], [11.403, 6.981, 13.146], [8.747, 13.753, 3.528], [14.595, 5.339, 3.186], [10.167, 7.395, 9.354], [12.929, 11.956, 12.48], [1.16, 11.881, 9.579], [4.236, 13.901, 14.807], [14.628, 13.164, 1.584], [0.897, 8.531, 2.121], [2.194, 13.193, 3.073], [12.086, 1.288, 11.68], [10.113, 9.208, 12.003], [1.049, 3.304, 12.236], [4.867, 13.178, 4.754], [6.61, 14.608, 8.88], [11.978, 9.95, 0.88], [14.023, 8.282, 14.804], [10.079, 13.377, 12.906], [12.713, 10.027, 8.519]]}}, "structure_relaxed_by_dft": {"cubic_cell_side_angstrom": 14.958, "positions_angstrom": {"Ge": [[8.508, 9.75, 13.665], [2.588, 9.681, 9.377], [2.682, 13.019, 13.052], [6.233, 7.23, 9.774], [3.022, 8.643, 11.82], [10.614, 7.38, 4.202], [4.924, 8.186, 6.336], [4.224, 4.412, 5.405], [10.89, 6.027, 7.157], [7.675, 2.73, 13.985], [7.392, 10.284, 4.244], [11.928, 12.21, 10.076], [0.216, 3.734, 5.08], [9.199, 0.805, 1.787], [11.626, 2.364, 14.008], [14.442, 12.088, 6.942], [10.768, 7.815, 0.504], [11.152, 13.029, 6.587], [14.327, 3.312, 8.611], [6.909, 2.559, 4.051], [4.636, 2.697, 1.136], [14.888, 10.769, 11.774]], "Se": [[9.288, 5.782, 5.389], [5.959, 4.734, 3.83], [2.646, 3.902, 1.923], [6.68, 7.071, 7.464], [12.797, 12.424, 5.006], [9.068, 2.835, 3.037], [8.42, 8.078, 0.376], [7.601, 0.563, 0.014], [6.242, 8.207, 4.311], [14.526, 4.683, 10.583], [11.084, 6.185, 2.176], [6.369, 4.29, 0.404], [7.286, 2.219, 6.392], [9.764, 3.856, 14.162], [0.668, 4.726, 7.201], [0.866, 14.52, 12.726]], "Te": [[4.95, 5.293, 12.875], [0.987, 10.057, 5.692], [13.283, 1.969, 5.232], [5.97, 9.724, 12.943], [1.012, 14.19, 5.292], [8.272, 5.8, 10.645], [13.983, 9.996, 3.659], [5.283, 0.825, 2.94], [3.322, 14.064, 6.868], [2.935, 6.515, 14.449], [9.905, 0.119, 5.603], [2.927, 6.661, 5.545], [6.443, 13.826, 11.629], [13.444, 4.12, 14.575], [9.333, 12.191, 10.406], [2.652, 2.303, 10.052], [7.384, 11.784, 6.41], [6.678, 2.808, 11.507], [6.337, 9.786, 10.249], [1.672, 10.725, 13.783], [13.185, 2.992, 2.31], [3.875, 6.214, 10.351], [11.776, 3.237, 7.723], [12.34, 14.341, 8.547], [12.625, 7.532, 5.886], [9.908, 9.862, 3.659], [3.963, 10.494, 7.2], [0.234, 0.443, 0.092], [11.621, 0.433, 0.848], [4.044, 1.533, 13.811], [2.54, 2.615, 4.194], [0.336, 8.062, 11.33], [3.881, 12.881, 10.741], [0.534, 0.961, 8.895], [8.536, 1.691, 9.717], [9.35, 11.9, 0.026], [3.614, 10.143, 2.107], [10.869, 3.633, 10.562], [9.863, 10.868, 7.449], [6.243, 11.44, 2.144], [4.508, 7.521, 1.571], [0.657, 8.14, 8.478], [5.063, 3.026, 7.47], [11.54, 6.836, 13.17], [8.726, 13.785, 3.447], [14.481, 5.344, 3.184], [10.238, 7.358, 9.409], [12.798, 12.391, 12.499], [1.183, 11.951, 9.768], [4.32, 13.904, 14.86], [14.614, 13.208, 1.655], [0.987, 8.448, 2.36], [2.251, 13.19, 2.961], [12.002, 1.312, 11.647], [10.518, 9.207, 12.006], [1.012, 3.219, 12.11], [4.845, 13.133, 4.694], [6.463, 14.811, 9.045], [12.268, 9.987, 0.555], [14.304, 8.087, 0.087], [9.96, 13.615, 12.819], [12.827, 10.239, 8.711]]}}, "run_times": ["melt and quench on a learned NEP in LAMMPS, and an anneal on PET-MAD-S 1.6, 6 runs (100 atoms): 943 to 1,347 s each on 4 vCPUs (AMD EPYC).", "r²SCAN+rVV10 relaxation in VASP, 6 runs (100 atoms): 855 to 2,391 s each on 16 vCPUs (AMD EPYC).", "r²SCAN response to a field in VASP, with no result, 2 runs: 107 to 4,224 s each on 16 vCPUs (AMD EPYC, Intel Xeon).", "r²SCAN+rVV10 elastic constants in VASP, 6 runs (100 atoms): 962 to 1,403 s each on 16 vCPUs (AMD EPYC, Intel Xeon).", "HSE06 levels in VASP, 4 runs (100 atoms): 222 to 270 s each on 16 vCPUs (AMD EPYC).", "r²SCAN optical spectrum in VASP, 4 runs (100 atoms): 768 to 1,183 s each on 16 vCPUs (AMD EPYC).", "r²SCAN response to a field in VASP, 2 runs (100 atoms): 3,089 to 5,108 s each on 16 vCPUs (AMD EPYC).", "r²SCAN+rVV10 force constants in VASP, 2 runs (100 atoms): 658 to 868 s each on 16 vCPUs (AMD EPYC)."]}